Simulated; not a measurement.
{"molecule": "MoCp(allyl)(CO)2", "what": "The cross section and rate for the ionisation of (allyl)dicarbonyl(cyclopentadienyl)molybdenum by electrons, with its polarisability, in the gas", "formula": "C10H10MoO2", "ligands": {"Cp": "cyclopentadienyl", "allyl": "allyl", "CO": "carbonyl"}, "about": "Each species is calculated as one molecule in vacuum, in its lowest form found. Molecules are chosen to fill series, and some have never been made.", "series": ["The ions of MoCp(CO)2X, in the gas", "The ions of MoCp(allyl)(CO)ₙ, in the gas"], "method": {"structure": "The lowest form found of the neutral, a singlet, from starts that the learned potential OrbMol-v2 proposed. It was relaxed in ωB97X-D3(BJ), in PySCF.", "cross_section": "The binary-encounter-Bethe (BEB) model of Kim and Rudd (Phys. Rev. A 50, 3954), a formula with no fitted constant, on the binding and kinetic energies of Hartree–Fock orbitals from PySCF 2.15.1. Those are in def2-TZVP. The level with the largest share (98%) of the orbital that ωB97X-D3(BJ)'s ion lacks is moved to ωB97M-V's vertical ionisation energy, as is any that lies above that, and the others keep Hartree–Fock's energies, which are often too deep. The rates depend strongly on those levels, so they're rougher than the peak. It's the total over all the ions that a collision gives, but leaves out excitation followed by autoionisation. Orbitals of like energies are listed together. Atoms beyond Ne have that basis uncontracted, and SBKJC core potentials, after Huo and Kim (Chem. Phys. Lett. 319, 576). Ionisation from those cores is left out.", "on_G₀W₀'s_levels": "The same sum, on ωB97X-D3(BJ)'s orbitals in that basis, with their binding energies from PySCF's G₀W₀ (density-fitted, by analytic continuation), and with no level moved. Each estimates a band of the photoelectron spectrum, without spin–orbit coupling, though beyond about 20 eV a real band often breaks up into satellites. Levels that DFT puts deeper than 40 eV only keep DFT's energies, and are marked so. A level's make-up is Löwdin's, in the free atoms' orbitals.", "dipole_and_polarisability": "ωB97M-V without its VV10 term, in PySCF, with all electrons in x2c-TZVPPall and diffuse functions. The polarisability is the electronic part alone, from the dipole in small static fields."}, "checks_against_measurements": ["On 1 measured peak cross section of a transition metal's compound, BEB on Hartree–Fock's levels is off by 0.30 Å² (2.0%), but that is too few to judge. BEB on G₀W₀'s levels is off by 9.7%.", "The rates, and the cross sections away from the peak, aren't checked.", "On 23 measured first photoelectron bands of transition metals' compounds (mostly closed shells), G₀W₀ is off by a mean of 0.25 eV (2.6%) and at most 0.7 eV, which passes the limit of 5% that was set beforehand. Their deeper levels aren't checked.", "On 16 measured polarisabilities (of hydrides, halides, three metallocenes and OsO4), ωB97M-V is off by a mean of 0.31 Å³ (3.6%), which passes the limit of 6% that was set beforehand, as do its trends. It had no case like this one, so this counts as unchecked."], "vertical_ionisation_energy_eV": {"ωB97M-V": 7.06, "PBE0-D3(BJ)": 7.1, "r²SCAN-D4": 7.12, "B2GP-PLYP-D3(BJ)": 7.23}, "Hartree–Fock_orbitals_[binding_eV,kinetic_eV,electrons]": [[8.1, 46.8, 2, "moved to the ionisation energy"], [8.7, 44.2, 2], [9.0, 32.8, 2], [10.1, 32.4, 4], [11.8, 33.4, 2], [14.5, 31.9, 4], [14.9, 33.9, 4], [14.9, 37.0, 2], [15.3, 42.7, 2], [15.7, 33.6, 2], [15.8, 37.3, 2], [16.0, 51.0, 2], [16.6, 49.1, 6], [17.0, 42.5, 2], [17.5, 47.6, 2], [17.9, 27.6, 2], [19.9, 26.7, 2], [20.7, 36.7, 2], [20.8, 48.4, 4], [20.9, 51.7, 2], [21.6, 50.7, 2], [25.1, 37.5, 2], [26.8, 41.3, 4], [29.5, 39.7, 2], [32.5, 38.7, 2], [39.8, 76.7, 4], [50.2, 49.1, 6], [81.3, 32.7, 2], [306.7, 436.0, 20], [560.9, 794.4, 4]], "BEB_cross_section_Å²": {"8 eV": 0.217, "10 eV": 1.03, "12 eV": 2.6, "15 eV": 4.96, "20 eV": 10.2, "30 eV": 18.7, "50 eV": 26.1, "70 eV": 28.0, "100 eV": 27.6, "200 eV": 22.3, "500 eV": 13.3, "1000 eV": 8.11}, "its_peak": {"eV": 78, "Å²": 28.1}, "BEB_rate_coefficient_for_Maxwellian_electrons_m³_per_s": {"kT = 2 eV": {"value": 1.4e-15, "with_the_methods'_highest_and_lowest_ionisation_energies": [1.3e-15, 1.4e-15]}, "kT = 3 eV": {"value": 8.1e-15, "with_the_methods'_highest_and_lowest_ionisation_energies": [7.8e-15, 8.1e-15]}, "kT = 5 eV": {"value": 4.2e-14, "with_the_methods'_highest_and_lowest_ionisation_energies": [4.1e-14, 4.2e-14]}, "kT = 10 eV": {"value": 2e-13, "with_the_methods'_highest_and_lowest_ionisation_energies": [2e-13, 2e-13]}}, "on_G₀W₀'s_levels": {"G₀W₀_levels_[binding_eV,kinetic_eV,electrons,make-up]": [[7.1, 48.3, 2, "62% Mo 4d"], [7.8, 46.1, 2, "61% Mo 4d, 20% C 2p"], [8.8, 35.6, 2, "71% C 2p, 21% Mo 4d"], [9.7, 34.6, 4, "76% C 2p"], [10.9, 35.5, 2, "72% C 2p"], [13.2, 32.8, 4, "65% C 2p, 26% H 1s"], [13.5, 40.0, 8, "64% C 2p"], [14.2, 35.2, 2, "67% C 2p, 23% H 1s"], [14.2, 49.2, 2, "48% O 2p, 38% C 2p"], [14.3, 40.1, 2, "56% C 2p, 20% O 2p"], [14.6, 43.3, 2, "47% C 2p, 42% O 2p"], [14.6, 49.8, 4, "53% O 2p, 35% C 2p"], [15.0, 41.5, 2, "51% C 2p, 25% O 2p"], [15.0, 49.0, 2, "40% O 2p, 37% C 2p"], [16.2, 28.0, 2, "64% C 2p, 26% H 1s"], [17.6, 67.5, 2, "48% O 2p, 20% C 2s"], [17.9, 41.6, 4, "36% C 2p"], [18.5, 37.2, 6, "43% C 2p, 26% C 2s"], [21.6, 38.4, 2, "48% C 2s, 24% C 2p"], [23.0, 42.1, 4, "55% C 2s, 29% C 2p"], [25.0, 40.5, 2, "65% C 2s"], [27.3, 39.3, 2, "62% C 2s, 24% C 2p"], [33.2, 77.8, 4, "57% O 2s"], [44.7, 49.3, 6, "96% Mo 4p", "DFT's"], [71.7, 33.0, 2, "93% Mo 4s", "DFT's"], [280.7, 435.4, 20, "99% C 1s", "DFT's"], [524.1, 793.7, 4, "100% O 1s", "DFT's"]], "BEB_cross_section_Å²": {"8 eV": 0.235, "10 eV": 1.35, "12 eV": 3.1, "15 eV": 6.22, "20 eV": 13.0, "30 eV": 22.8, "50 eV": 30.8, "70 eV": 32.6, "100 eV": 31.8, "200 eV": 25.4, "500 eV": 15.0, "1000 eV": 9.12}, "its_peak": {"eV": 74, "Å²": 32.6}, "BEB_rate_coefficient_for_Maxwellian_electrons_m³_per_s": {"kT = 2 eV": 1.7e-15, "kT = 3 eV": 1e-14, "kT = 5 eV": 5.2e-14, "kT = 10 eV": 2.4e-13}, "agreement": "Its first level, at 7.08 eV, is within 1% of ωB97M-V's vertical ionisation energy. Its peak is 16% above that on Hartree–Fock's levels, and its rate at kT = 3 eV is 24% above theirs."}, "in_ωB97M-V": {"dipole_moment_D": 3.9, "mean_polarisability_Å³": 22.7}, "atoms_in_ωB97X-D3(BJ)_Å": "Mo 0.000 0.000 0.000; C 1.346 0.501 1.836; C 0.400 1.557 1.757; C 0.602 2.244 0.527; C 1.673 1.616 -0.161; C 2.136 0.530 0.645; H 1.463 -0.193 2.667; H -0.355 1.794 2.506; H 0.027 3.098 0.169; H 2.082 1.921 -1.123; H 2.974 -0.127 0.416; C -1.752 0.539 -1.393; C -2.123 0.564 -0.025; C -2.091 -0.644 0.718; H -1.679 1.491 -1.928; H -2.055 -0.311 -2.011; H -2.266 1.520 0.488; H -2.417 -1.571 0.239; H -2.277 -0.595 1.795; C 0.422 -0.677 -1.777; O 0.698 -1.063 -2.829; C 0.067 -1.903 0.411; O 0.130 -3.026 0.674", "run_times": ["ωB97X-D3(BJ) relaxations of a neutral species, with its vibrations, and its single points in four functionals and with spin–orbit coupling, and its ions at that structure, its Hartree–Fock orbitals and its dipole in small fields, in PySCF (23 atoms): 1,874 s on 16 vCPUs (Intel Xeon).", "ωB97X-D3(BJ) single points of a neutral and its cation, with the neutral's Hartree–Fock orbitals and G0W0 levels, in PySCF (23 atoms): 249 s on 16 vCPUs (AMD EPYC)."]}